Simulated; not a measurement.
{"material": "amorphous SiO₂/largely crystalline HfO₂ with an oxide layer of 75% Li and 25% Y", "family": "dipole layers between amorphous silica and largely crystalline hafnia", "design": {"dopant": "Y", "codopant": "Li", "share": 75}, "added_cations_1e14_per_cm2": {"Li": 5.44, "Y": 1.81}, "method": "Learned potentials made this structure. NEP89 quenched the two films, and PET-MAD relaxed them, and then, with every mass set to 25 u, melted the middle of the stack at 5000 K, held it at 3200 K for 4.5 ps, cooled it to 1400 K in 9 ps and then to 100 K, and relaxed it. r²SCAN at 500 eV (PAW, Γ point, dipole correction) then relaxed it for up to 12 steps, towards 0.12 eV/Å. Atoms tagged 0 stayed where the potentials put them, and those tagged 2 moved as one body. The undoped stacks' and crystalline oxides' values were calculated beforehand in the DFT code, with the same PAW files. A threshold shift is the vacuum step of a blank, which is the same stack with a layer of HfO₂, less this stack's.", "check_against_measurements": "This method missed its check: for six elements, differences between mean shifts were 0.32 V off, where 0.25 was allowed and predicting no change gives 0.44. That supports a large change's direction, and not its size. The other quantities are unchecked. No measured shift was compared for Li. Measured with Y alone, in other stacks: −0.14 V for 0.1 nm of its oxide, and −0.22 V for 0.7 nm (Zheng et al., IEEE Transactions on Electron Devices, 2022).", "limits": "There is no silicon channel, gate metal or fixed charge, and the layer was put at the interface by hand. The potentials have no explicit long-range electrostatics. PET-MAD's energies favour large dipoles more than r²SCAN's do, so it probably exaggerates differences between layers. The slab's free faces can set its gap. The melt's height is fixed by an assumed volume for each oxide, which the added thickness mostly repeats.", "note": "This is one small glass. Its step scatters from glass to glass by 0.6 to 1.2 V, depending on the layer, so only the mean of many is a prediction. A state's shares are as the DFT code divides it among the atoms, and another division would give other shares.", "zero_of_the_shifts": "The blank only adds HfO₂ to HfO₂, which should shift nothing, yet its vacuum step lies 0.26 ± 0.05 V from that of the stack with no layer, for an unknown cause. So the zero of these shifts is unsure by about that much, and those from the blank were mostly more negative than the measured ones.", "threshold_shift_of_all_cells_V": {"mean": -0.751, "standard_error": 0.082, "cells": 127, "mean_from_the_stack_with_no_layer": -0.49}, "r2SCAN": {"vacuum_step_hafnia_less_silica_eV": -1.655, "slab_gap_eV": 3.531, "highest_filled_state_shares": {"O": 0.93, "Si": 0.04, "Hf": 0.0, "Li": 0.03, "Y": 0.0}, "lowest_empty_state_shares": {"O": 0.39, "Si": 0.0, "Hf": 0.6, "Li": 0.0, "Y": 0.0}, "threshold_shift_V": 0.881, "largest_force_left_eV_per_angstrom": 0.111, "dopants": {"Li": {"effective_coordination_number": 2.82, "oxygen_bond_angstrom": 1.928, "share_of_its_oxygens_on_Si": 0.69, "share_of_its_oxygens_on_Hf": 0.31}, "Y": {"effective_coordination_number": 5.18, "oxygen_bond_angstrom": 2.234, "share_of_its_oxygens_on_Si": 0.73, "share_of_its_oxygens_on_Hf": 0.45}}, "Si_O_Si_bridges": 37, "oxygens_on_one_Si": 22, "O_O_bonds": 0}, "structure_from_the_learned_potentials": {"cell_angstrom": [10.5, 10.5, 28.0], "elements": "O O O O O O Si O O O O Si O Si O O O O O O Si Si O O O Si O O Si Si O O Si O O O Si Si O O O Si O Si O Si O O O O O Si Si Si O O Si Si O Si O Si O Si O O O Si O O O Si O O O Hf O O O Hf Hf Hf O O O Hf Hf O O O O O O O O O O O Hf O O Hf O Hf O Hf O O Hf Hf O O Hf O O Hf Hf Hf O O O O O Hf Hf Hf O O O O O O Hf O O O Hf Hf O O Hf Hf O O O O O O Li Li Y Li O Y Li Li Li O", "tags": "10001101011011010100010001101011110100110100101110011000110110110010001012112222121121221212222111111221211221212112211222212111121221121112221211111111111111", "positions_angstrom": [[0.375, 7.374, 14.963], [0.661, 9.747, 8.159], [6.392, 0.08, 5.894], [7.056, 6.276, 7.784], [7.57, 0.757, 15.77], [6.665, 4.389, 9.72], [3.548, 4.322, 8.406], [3.209, 8.669, 13.189], [1.014, 5.761, 5.536], [4.795, 9.126, 10.282], [7.237, 4.904, 12.329], [2.032, 4.522, 5.835], [4.045, 6.517, 11.8], [3.802, 10.203, 13.11], [0.21, 8.219, 6.041], [8.853, 1.946, 9.361], [8.786, 9.761, 6.884], [3.667, 5.359, 9.61], [6.623, 9.384, 8.308], [3.448, 2.837, 9.053], [7.683, 5.137, 8.715], [3.976, 7.243, 13.234], [4.848, 4.446, 7.437], [6.923, 8.059, 5.959], [3.56, 4.6, 5.183], [10.178, 6.443, 9.519], [5.252, 7.691, 16.484], [0.083, 6.417, 7.948], [3.382, 9.802, 10.316], [8.781, 2.547, 7.908], [8.37, 6.194, 14.384], [2.447, 4.242, 11.724], [0.577, 9.301, 9.798], [2.057, 8.861, 10.308], [0.452, 0.403, 5.781], [0.016, 3.207, 11.804], [10.4, 6.648, 6.338], [6.131, 1.59, 6.462], [0.634, 5.473, 10.374], [2.965, 5.242, 16.488], [1.228, 3.154, 5.386], [0.815, 4.6, 11.746], [7.602, 1.926, 7.021], [0.953, 1.858, 6.347], [10.169, 7.984, 9.982], [5.069, 4.354, 5.83], [8.674, 5.916, 9.72], [3.358, 0.304, 11.663], [3.137, 0.77, 14.182], [2.431, 1.623, 6.957], [10.278, 2.245, 7.401], [8.686, 0.006, 14.742], [3.205, 0.53, 15.822], [3.51, 1.493, 8.149], [5.62, 2.829, 5.51], [5.017, 1.381, 7.615], [7.593, 4.836, 13.9], [6.531, 3.845, 11.28], [8.871, 6.285, 5.851], [3.764, 5.035, 11.204], [7.872, 9.147, 14.402], [7.275, 6.494, 6.192], [7.067, 2.373, 11.484], [9.605, 6.418, 15.401], [2.263, 4.556, 7.447], [8.531, 4.134, 7.777], [5.339, 10.099, 13.554], [10.399, 9.663, 6.714], [6.222, 5.468, 5.438], [3.064, 0.186, 8.958], [9.121, 7.198, 16.749], [7.186, 9.444, 6.773], [9.804, 10.111, 15.888], [3.981, 10.222, 22.804], [4.588, 9.2, 18.727], [9.3, 7.387, 18.711], [9.217, 2.576, 20.803], [7.477, 7.782, 22.759], [7.483, 10.225, 22.807], [5.728, 3.823, 22.387], [5.679, 3.844, 18.814], [7.48, 1.165, 21.282], [0.492, 1.512, 19.18], [7.447, 6.789, 19.173], [3.978, 2.529, 22.754], [8.66, 0.101, 17.643], [3.983, 6.41, 21.281], [9.23, 0.046, 20.993], [1.565, 3.216, 14.369], [3.978, 4.973, 22.812], [0.991, 3.946, 18.352], [2.223, 2.569, 20.802], [0.483, 4.969, 22.817], [9.225, 7.823, 20.801], [5.732, 0.046, 20.99], [7.816, 3.91, 18.47], [0.61, 5.502, 13.051], [5.382, 7.408, 14.067], [2.347, 2.362, 18.603], [6.998, 9.347, 17.513], [1.83, 7.521, 17.622], [5.733, 9.074, 22.379], [5.726, 2.573, 20.799], [2.263, 5.656, 18.339], [7.478, 4.974, 22.816], [9.68, 3.147, 18.807], [2.261, 9.754, 16.054], [0.473, 2.527, 22.757], [9.227, 3.824, 22.391], [5.628, 7.525, 18.492], [5.732, 5.294, 20.997], [5.718, 2.425, 17.487], [7.48, 6.413, 21.287], [3.924, 6.599, 19.184], [3.3, 6.122, 14.214], [2.234, 9.071, 22.38], [0.484, 6.407, 21.284], [6.054, 9.147, 15.146], [0.327, 6.257, 19.205], [2.239, 7.818, 20.795], [7.473, 2.531, 22.76], [3.987, 7.78, 22.752], [9.231, 5.297, 21.004], [0.732, 8.661, 16.448], [3.98, 1.16, 21.279], [1.545, 5.025, 14.784], [9.288, 0.896, 13.589], [5.63, 5.418, 17.575], [10.014, 9.215, 18.276], [0.488, 7.778, 22.751], [7.411, 0.907, 19.078], [2.232, 5.291, 20.994], [9.231, 9.076, 22.384], [3.965, 1.234, 19.202], [6.245, 4.696, 14.899], [0.481, 10.218, 22.81], [4.816, 5.899, 15.714], [5.526, 0.356, 18.203], [3.619, 3.968, 18.853], [2.228, 0.043, 20.991], [0.479, 1.159, 21.284], [2.229, 3.823, 22.387], [9.265, 2.046, 17.24], [5.733, 7.822, 20.795], [4.933, 3.998, 11.576], [10.492, 0.08, 10.546], [4.768, 0.084, 16.228], [2.711, 1.737, 16.749], [10.198, 2.762, 14.043], [2.828, 8.528, 19.06], [9.111, 1.609, 11.505], [5.757, 8.036, 9.151], [10.319, 5.038, 15.857], [7.508, 2.986, 16.244], [6.04, 10.418, 9.611], [0.077, 1.164, 9.046], [2.443, 2.365, 13.01], [8.419, 3.529, 14.336]]}, "structure_after_r2SCAN": {"cell_angstrom": [10.5, 10.5, 28.0], "elements": "O O O O O O Si O O O O Si O Si O O O O O O Si Si O O O Si O O Si Si O O Si O O O Si Si O O O Si O Si O Si O O O O O Si Si Si O O Si Si O Si O Si O Si O O O Si O O O Si O O O Hf O O O Hf Hf Hf O O O Hf Hf O O O O O O O O O O O Hf O O Hf O Hf O Hf O O Hf Hf O O Hf O O Hf Hf Hf O O O O O Hf Hf Hf O O O O O O Hf O O O Hf Hf O O Hf Hf O O O O O O Li Li Y Li O Y Li Li Li O", "tags": "10001101011011010100010001101011110100110100101110011000110110110010001012112222121121221212222111111221211221212112211222212111121221121112221211111111111111", "positions_angstrom": [[0.287, 7.423, 14.974], [0.661, 9.747, 8.159], [6.392, 0.08, 5.894], [7.056, 6.276, 7.784], [7.495, 0.827, 15.755], [6.654, 4.404, 9.723], [3.548, 4.322, 8.406], [3.16, 8.692, 13.191], [1.014, 5.761, 5.536], [4.788, 9.144, 10.296], [7.164, 4.954, 12.339], [2.032, 4.522, 5.835], [4.021, 6.517, 11.82], [3.74, 10.231, 13.117], [0.21, 8.219, 6.041], [8.845, 1.945, 9.362], [8.786, 9.761, 6.884], [3.649, 5.364, 9.613], [6.623, 9.384, 8.308], [3.448, 2.837, 9.053], [7.683, 5.137, 8.715], [3.926, 7.263, 13.241], [4.848, 4.446, 7.437], [6.923, 8.059, 5.959], [3.56, 4.6, 5.183], [10.173, 6.449, 9.513], [5.146, 7.739, 16.509], [0.083, 6.417, 7.948], [3.371, 9.813, 10.318], [8.781, 2.547, 7.908], [8.289, 6.242, 14.396], [2.419, 4.256, 11.741], [0.575, 9.302, 9.794], [2.054, 8.864, 10.308], [0.452, 0.403, 5.781], [-0.022, 3.231, 11.828], [10.4, 6.648, 6.338], [6.131, 1.59, 6.462], [0.624, 5.474, 10.369], [2.872, 5.31, 16.512], [1.228, 3.154, 5.386], [0.788, 4.622, 11.752], [7.602, 1.926, 7.021], [0.953, 1.858, 6.347], [10.165, 7.988, 9.979], [5.069, 4.354, 5.83], [8.672, 5.916, 9.72], [3.326, 0.321, 11.662], [3.052, 0.793, 14.188], [2.431, 1.623, 6.957], [10.278, 2.245, 7.401], [8.606, 0.054, 14.745], [3.099, 0.562, 15.829], [3.51, 1.493, 8.149], [5.62, 2.829, 5.51], [5.017, 1.381, 7.615], [7.509, 4.886, 13.911], [6.506, 3.871, 11.28], [8.871, 6.285, 5.851], [3.736, 5.038, 11.206], [7.788, 9.193, 14.423], [7.275, 6.494, 6.192], [7.065, 2.41, 11.501], [9.521, 6.466, 15.412], [2.263, 4.556, 7.447], [8.531, 4.134, 7.777], [5.27, 10.147, 13.589], [10.399, 9.663, 6.714], [6.222, 5.468, 5.438], [3.064, 0.186, 8.958], [9.046, 7.24, 16.768], [7.186, 9.444, 6.773], [9.704, 10.156, 15.907], [3.875, 10.276, 22.833], [4.49, 9.244, 18.753], [9.202, 7.435, 18.736], [9.111, 2.629, 20.832], [7.371, 7.835, 22.788], [7.377, 10.278, 22.836], [5.622, 3.876, 22.416], [5.576, 3.879, 18.839], [7.374, 1.218, 21.31], [0.387, 1.574, 19.21], [7.346, 6.868, 19.2], [3.872, 2.583, 22.783], [8.552, 0.152, 17.648], [3.877, 6.463, 21.31], [9.124, 0.099, 21.022], [1.518, 3.264, 14.399], [3.871, 5.026, 22.841], [0.9, 3.993, 18.356], [2.117, 2.622, 20.83], [0.377, 5.022, 22.845], [9.119, 7.876, 20.83], [5.626, 0.1, 21.018], [7.706, 3.96, 18.522], [0.569, 5.536, 13.051], [5.315, 7.444, 14.094], [2.25, 2.41, 18.617], [6.882, 9.429, 17.471], [1.69, 7.568, 17.66], [5.626, 9.128, 22.408], [5.62, 2.626, 20.827], [2.153, 5.702, 18.357], [7.372, 5.027, 22.845], [9.583, 3.209, 18.829], [2.144, 9.796, 16.067], [0.367, 2.58, 22.786], [9.121, 3.877, 22.42], [5.517, 7.561, 18.512], [5.626, 5.347, 21.026], [5.624, 2.469, 17.507], [7.374, 6.466, 21.315], [3.811, 6.657, 19.206], [3.231, 6.161, 14.226], [2.128, 9.125, 22.408], [0.378, 6.46, 21.313], [5.973, 9.193, 15.179], [0.202, 6.283, 19.241], [2.133, 7.872, 20.823], [7.366, 2.584, 22.788], [3.881, 7.833, 22.781], [9.125, 5.35, 21.033], [0.612, 8.704, 16.464], [3.874, 1.214, 21.308], [1.472, 5.074, 14.793], [9.238, 0.93, 13.599], [5.526, 5.461, 17.602], [9.894, 9.264, 18.29], [0.382, 7.831, 22.78], [7.305, 0.93, 19.109], [2.126, 5.344, 21.023], [9.125, 9.129, 22.413], [3.862, 1.289, 19.228], [6.163, 4.756, 14.913], [0.375, 10.272, 22.839], [4.73, 5.95, 15.738], [5.414, 0.403, 18.218], [3.512, 4.017, 18.88], [2.122, 0.096, 21.019], [0.373, 1.212, 21.313], [2.123, 3.876, 22.416], [9.146, 2.108, 17.283], [5.627, 7.875, 20.823], [4.902, 3.992, 11.566], [10.495, 0.084, 10.548], [4.652, 0.113, 16.245], [2.62, 1.769, 16.768], [10.136, 2.812, 14.025], [2.727, 8.547, 19.074], [9.095, 1.616, 11.499], [5.746, 8.047, 9.159], [10.236, 5.087, 15.871], [7.406, 3.031, 16.246], [6.032, 10.418, 9.605], [0.051, 1.149, 9.042], [2.411, 2.425, 13.034], [8.335, 3.579, 14.354]]}, "run_times": ["melt and quench of 2 cells with the learned potential PET-MAD, 64 runs (158 atoms): 1,985 to 5,179 s each on 4 vCPUs (AMD EPYC, Intel Xeon).", "r²SCAN relaxation, 127 runs (158 atoms): 90 to 595 s each on 16 vCPUs (AMD EPYC, Intel Xeon).", "HSE06 single point, 4 runs (158 atoms): 403 to 1,016 s each on 16 vCPUs (AMD EPYC, Intel Xeon)."]}